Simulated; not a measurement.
{"reaction": "[Fe(CN)₅(H₂O)]²⁻ + e⁻ ⇌ [Fe(CN)₅(H₂O)]³⁻", "what": "Reduction of Fe(III) with 5 × cyanide, at a net charge of −2, to Fe(II), with no proton", "ligand": {"name": "cyanide", "as_a_neutral_molecule": "HCN", "SMILES_without_its_movable_protons,_and_with_its_donors_numbered": "[C-:1]#[N:2]"}, "about": "An equilibrium in water at 25 °C and infinite dilution, of the sort that decides what wet etches, cleans and polishes dissolve and keep in solution. A complex here has one central atom, and is given in its lowest form found, with whatever number of bound waters that has. Ions and ligands are crossed to fill series, so many of these species would really precipitate, polymerise or react further, or form too slowly to be seen, and none of that is considered.", "series": ["Reduction of M(III) with 5 × cyanide, at a net charge of −2, to M(II), with no proton", "Reduction of Fe(III) with 5 × L, at a net charge of −2, to Fe(II), with no proton", "Reduction of Fe(III) with n × cyanide, at a net charge of +3 − n, to Fe(II), with no proton", "Reduction of Fe(III) with 5 × cyanide, at a net charge of q, to Fe(II), with no proton"], "method": {"solvent": "There are two models of the water, both inside a continuum. The fuller one gives each solute 12 explicit outer waters, beyond any that are bound to its centre. The other has no outer waters. The continuum has no hydrogen bonds, and hydrates small or highly charged ions too weakly, so without outer waters a reaction that neutralises charge is often too favourable by many powers of ten.", "structures": "The learned potential OrbMol-v2, with a cheap continuum and corrections from DFT, searched the number of bound waters, the donors, the protons' places, the shape and the conformation. The lowest forms were then relaxed in B3LYP-D4 by PySCF, in C-PCM water with SMD's radii, with def2-SVP on H to F, def2-TZVP on heavier atoms (less the main groups' f functions), and diffuse functions on N, chalcogens and halogens. They were ranked by their free energy in ωB97M-V, the main method, less 8 kJ/mol for each bound water, which is our estimate of its gain from outer waters. The lowest was given outer waters, as were any close second and any likely form with one or two more bound waters, which may last only among outer ones. The lowest of those was then taken, by that method and the potential's vibrations, or by DFT's own where those were in doubt. It's used in every method. The model with no outer waters uses the form from which that cluster was begun, which needn't be its own lowest. Except under its clusters, a species is described below as it is with no outer waters.", "outer_waters": "The learned potential searched about 250 arrangements of the outer waters on that form, and B3LYP-D4 relaxed the whole of the likeliest cluster in which the solute keeps its protons and ligands. Its vibrations are from one-sided differences of DFT's forces, less the potential's estimate of their anharmonic error. A solute X has the chemical potential of X(H₂O)₁₂, less that of (H₂O)₁₂ at a twelfth of the liquid's concentration. One minimum so stands for the liquid's many arrangements. Bound waters may come off as it relaxes, which leaves more than 12 outer ones, and those further ones are subtracted at water's own chemical potential. The solute's conformation isn't searched again among the waters, so it may keep an inner hydrogen bond that they would really open. A free ligand, or an ion with only water's ligands, usually has the mean of two or three independent searches. Any CCSD(T) value with outer waters is ωB97M-V's, plus what CCSD(T) changes in the reaction without them, in which each proton is for this counted as H₃O⁺ less H₂O. There is none if a species has another form among the waters.", "free_energies": "All methods share the terms for nuclear motion: a rigid rotor with B3LYP-D4's unscaled harmonic vibrations, from differences of its forces, with Grimme's free-rotor entropy for modes under about 100 cm⁻¹. Small imaginary wavenumbers, which waters' nearly free turns often give, count as real. The terms include the spin's multiplicity and the symmetry number, which for a complex and its clusters is that of its donors on the nearest ideal polyhedron, halved if it's chiral and its ligand isn't. A linear complex has the whole molecule's, if that is larger. Other forms, conformers and orbital degeneracy aren't counted. Solutes are at 1 mol/L, and water is the pure liquid.", "stand_ins": "So it searched again, with a closed-shell element standing in for the centre, for the forms and outer waters of [Fe(CN)₅(H₂O)]²⁻, and for the forms and outer waters of [Fe(CN)₅(H₂O)]³⁻. DFT relaxed both results with the real element, and the second was taken if it was clearly lower or a new form.", "energies": "Final energies are single points by PySCF, in the def2-TZVPD basis with density fitting, in SMD's continuum of water at 25 °C, with SMD18's radii for Br and I and at least 2 Å for each metal. Elements past Kr have def2's scalar-relativistic core potentials, and there is no other relativity, no spin–orbit coupling and no counterpoise correction. The second continuum is C-PCM, with 1.2 times the van der Waals radii (1.32 Å for H, and at least 2.4 Å for metals) and no surface tensions. The values in a vacuum are on the same structures. There most ions with two or more negative charges don't bind their last electrons, which only the basis holds in. Open shells are unrestricted. Several fillings of the centre's open shell were tried where its levels lie close.", "water": "With outer waters, a water molecule's chemical potential is the step from (H₂O)₁₂ to (H₂O)₁₃, by the means of about 16 searches of each. Without them, it's that of one molecule in the continuum, at 55.34 mol/L.", "protons": "With outer waters, the proton's chemical potential is calculated, as the step from (H₂O)₁₂ to H⁺(H₂O)₁₂. Without them it isn't calculated: its hydration free energy is −1112.5 kJ/mol, which Tissandier and colleagues derived from measurements (as given by Kelly, Cramer and Truhlar, J. Phys. Chem. B 111, 408).", "electrons": "The electron is at the standard hydrogen electrode, with H₂ gas at 1 bar calculated in the same method.", "properties": "Charges, spins and Wiberg's bond orders are of ωB97M-V's orbitals in SMD, in intrinsic atomic orbitals that are built on the free atoms' Hartree–Fock orbitals. The frontier levels are that calculation's too, where the lowest empty one is often a diffuse state, and the dipole is about the centre of mass.", "tests": "Of 464 species that were searched again with twice the starts, 13 came out over 14 kJ/mol lower with outer waters, which is 2.5 powers of ten in a constant, and 13 as much higher. The largest fall was 25 kJ/mol. Of 925 searches of outer waters on ions that had several, 1 ended over 25 kJ/mol above their middle one, or the lower of two. Such a stray is left out, but wouldn't be noticed in a complex with a ligand, which nearly always has only one. In 189 reactions with no outer waters, ωB97M-V/def2-QZVPPD was 2.9 kJ/mol from the main method on average (4.2% of their free energies' mean size). In 189 reactions with no outer waters, ωB97M-V by Psi4 was 0.9 kJ/mol from the main method on average (1.3% of their free energies' mean size).", "runs": "The runs below include those on rival forms, whose warnings needn't apply to the forms that are used."}, "results": [{"model": "with 12 outer waters", "equation": "[Fe(CN)₅(H₂O)]²⁻ + e⁻ ⇌ [Fe(CN)₅(H₂O)]³⁻", "known_error": "Against 76 potentials that were measured, or follow from measured constants, ωB97M-V's values with 12 outer waters were 0.20 V off on average (34% of their mean size), with a mean error of +0.12. The other methods' average misses were: PBE0-D3(BJ) 0.19, r²SCAN-D4 0.31, CCSD(T) 0.08 (on 12). Between like-charged cases that differ only in the ion or the ligand, the 104 changes were off by 35% of their measured mean size, and 96% of the 83 of 0.2 V or more had the right sign. Within one oxidation state, the 46 changes were off by 14% of their measured mean size, and 100% of the 35 of 0.2 V or more had the right sign. The check of ωB97M-V, whose marks were 0.3 V, 50% and 85%, was passed. For the 5 with this ion, the mean error was +0.23, with a standard deviation of 0.18. Too few have this case's charges or this ligand to give an error for those.", "scatter": "Independent searches of one solute's outer waters scatter by about 6 kJ/mol, which here is a standard deviation of about 0.08 in the value.", "standard potential against the hydrogen electrode, in V": {"ωB97M-V": 0.34, "PBE0-D3(BJ)": 0.38, "r²SCAN-D4": 0.44}, "agreement": "The 3 methods agree in sign, and span 0.10, or 29% of ωB97M-V's value. They share the structures and the model of the water, whose errors aren't in that spread."}, {"model": "with no outer waters", "equation": "[Fe(CN)₅(H₂O)]²⁻ + e⁻ ⇌ [Fe(CN)₅(H₂O)]³⁻", "known_error": "Against 76 potentials that were measured, or follow from measured constants, ωB97M-V's values with no outer waters were 0.47 V off on average (83% of their mean size), with a mean error of +0.43. The other methods' average misses were: PBE0-D3(BJ) 0.36, r²SCAN-D4 0.27, LC-ωPBE-D3(BJ) 0.44, CCSD(T) 0.29 (on 12). Between like-charged cases that differ only in the ion or the ligand, the 104 changes were off by 29% of their measured mean size, and 99% of the 83 of 0.2 V or more had the right sign. Within one oxidation state, the 46 changes were off by 18% of their measured mean size, and 100% of the 35 of 0.2 V or more had the right sign. The check of ωB97M-V, whose marks were 0.3 V, 50% and 85%, was missed. For the 5 with this ion, the mean error was +0.36, with a standard deviation of 0.45. Too few have this case's charges or this ligand to give an error for those.", "standard potential against the hydrogen electrode, in V": {"ωB97M-V": 0.18, "PBE0-D3(BJ)": -0.09, "r²SCAN-D4": 0.05, "LC-ωPBE-D3(BJ)": -0.04}, "agreement": "The 4 methods differ in sign, and span 0.27, or 150% of ωB97M-V's value. They share the structures and the model of the water, whose errors aren't in that spread.", "in_another_continuum": {"ωB97M-V in C-PCM": 0.13}}], "free_energy's_parts_kJ_per_mol, with H₂ as the reductant": {"ωB97M-V energy in a vacuum": 1953.0, "ωB97M-V SMD solvation": -841.4, "the protons' cited hydration": -1112.5, "B3LYP-D4 nuclear motion, with spin and symmetry": -16.3, "total with no outer waters": -17.2, "ωB97M-V change to the model with outer waters": -15.3, "total with 12 outer waters": -32.5}, "species": [{"species": "[Fe(CN)₅(H₂O)]²⁻", "spin": "doublet", "spins_tried": ["sextet", "doublet"], "ωB97M-V_⟨S²⟩": 0.767, "coordination_number": 6, "shape": "octahedral", "opposite_each_other": ["C of CN and C of CN", "C of CN and C of CN", "C of CN and H₂O"], "bonds_to_the_centre": [{"donor": "C of CN", "B3LYP-D4_lengths_Å": [1.917, 1.963, 1.963, 1.964, 1.965], "ωB97M-V_bond_orders": [0.63, 0.47, 0.47, 0.47, 0.47]}, {"donor": "H₂O", "B3LYP-D4_lengths_Å": [2.038], "ωB97M-V_bond_orders": [0.22]}], "ωB97M-V_charges_e": {"Fe": 1.01, "CN, on average": -0.64, "H₂O": 0.18}, "ωB97M-V_spin_on_the_centre": 1.09, "most_positive_proton": {"on": "O", "ωB97M-V_charge_e": 0.442, "B3LYP-D4_bond_length_Å": 0.972}, "ωB97M-V_levels_eV": {"highest filled": -9.977, "lowest empty": -0.662}, "ωB97M-V_dipole_D": 11.11, "ωB97M-V_SMD_solvation_energy_kJ_per_mol": -699.1, "B3LYP-D4_zero_point_energy_kJ_per_mol": 173.8, "symmetry_number": 4, "searched": {"relaxations by the learned potential": 4004, "constitutions ranked by DFT": 186, "forms that DFT began to relax": 45}, "other_forms": [{"form": "[Fe(CN)₅(H₂O)]²⁻", "spin": "doublet", "shape": "octahedral", "donors": {"C of CN": 5, "H₂O": 1}, "free_energy_above_it_with_no_outer_waters_kJ_per_mol": {"ωB97M-V": 1.4, "PBE0-D3(BJ)": 1.3, "r²SCAN-D4": 1.5, "LC-ωPBE-D3(BJ)": 1.3}}], "B3LYP-D4_harmonic_wavenumbers_cm⁻¹": "66 79 91 95 102 106 112 120 148 168 317 340 342 355 360 362 377 380 392 404 410 451 458 477 488 533 536 693 1588 2228 2229 2230 2233 2241 3738 3815", "B3LYP-D4_atoms_Å": "Fe 0.000 0.000 0.000; C -1.725 0.439 0.830; N -2.758 0.703 1.312; C 0.256 1.866 -0.561; N 0.400 2.976 -0.900; C 1.741 -0.400 -0.813; N 2.773 -0.648 -1.304; C 0.924 0.318 1.649; N 1.481 0.525 2.655; C -0.273 -1.850 0.597; N -0.438 -2.955 0.940; O -0.926 -0.433 -1.763; H -0.785 0.220 -2.468; H -1.888 -0.555 -1.699", "its_clusters_with_outer_waters": [{"hydrogen_bonds_given_to_the_outer_waters": 2, "hydrogen_bonds_taken_from_them": 8, "ωB97M-V_charge_on_them_e": -0.2, "B3LYP-D4_bonds_to_the_centre_Å": {"C of CN": [1.932, 1.958, 1.959, 1.961, 1.962], "H₂O": [1.966]}, "ωB97M-V_chemical_potential_less_that_with_no_outer_waters_kJ_per_mol": -28.3}], "the_first_cluster's_B3LYP-D4_atoms_Å": "Fe 0.000 0.000 0.000; C -1.627 0.710 0.836; N -2.638 1.130 1.247; C 0.857 1.757 -0.106; N 1.338 2.816 -0.228; C 1.625 -0.725 -0.824; N 2.573 -1.138 -1.370; C 0.781 -0.251 1.749; N 1.255 -0.401 2.805; C -0.829 -1.770 0.138; N -1.333 -2.822 0.201; O -0.812 0.310 -1.763; H -0.239 0.471 -2.570; H -1.665 -0.146 -2.033; O -1.976 0.185 -5.009; H -1.088 0.460 -4.703; H -2.431 -0.111 -4.193; O 0.545 0.950 -3.924; H 0.738 1.892 -3.717; H 1.417 0.498 -4.037; O -4.498 1.255 -1.017; H -3.940 1.273 -0.211; H -4.313 2.100 -1.455; O -3.133 -0.615 -2.533; H -3.354 -1.530 -2.236; H -3.707 0.001 -2.015; O 0.778 3.554 -2.993; H 1.141 3.466 -2.087; H 1.194 4.342 -3.374; O -3.598 -3.165 -1.595; H -2.844 -3.182 -0.969; H -3.391 -3.852 -2.248; O -2.480 4.583 -0.115; H -3.030 5.296 -0.473; H -2.298 3.988 -0.887; O 2.460 -0.743 5.337; H 2.978 0.059 5.498; H 2.049 -0.602 4.453; O 2.914 -0.444 -4.110; H 2.950 -0.735 -3.170; H 3.696 0.117 -4.227; O 0.146 5.396 0.443; H -0.794 5.160 0.268; H 0.633 4.574 0.237; O -1.876 2.968 -2.228; H -1.638 2.068 -1.931; H -1.030 3.315 -2.581; O -1.974 -5.515 0.919; H -1.770 -4.588 0.662; H -2.828 -5.699 0.501"}, {"species": "[Fe(CN)₅(H₂O)]³⁻", "spin": "singlet", "spins_tried": ["quintet", "singlet"], "coordination_number": 6, "shape": "octahedral", "opposite_each_other": ["C of CN and C of CN", "C of CN and C of CN", "C of CN and H₂O"], "bonds_to_the_centre": [{"donor": "C of CN", "B3LYP-D4_lengths_Å": [1.9, 1.951, 1.951, 1.952, 1.952], "ωB97M-V_bond_orders": [0.64, 0.49, 0.49, 0.49, 0.49]}, {"donor": "H₂O", "B3LYP-D4_lengths_Å": [2.175], "ωB97M-V_bond_orders": [0.15]}], "ωB97M-V_charges_e": {"Fe": 0.66, "CN, on average": -0.76, "H₂O": 0.12}, "most_positive_proton": {"on": "O", "ωB97M-V_charge_e": 0.422, "B3LYP-D4_bond_length_Å": 0.97}, "ωB97M-V_levels_eV": {"highest filled": -8.011, "lowest empty": 1.087}, "ωB97M-V_dipole_D": 10.98, "ωB97M-V_SMD_solvation_energy_kJ_per_mol": -1540.5, "B3LYP-D4_zero_point_energy_kJ_per_mol": 172.3, "symmetry_number": 4, "searched": {"relaxations by the learned potential": 3696, "constitutions ranked by DFT": 136, "forms that DFT began to relax": 44}, "other_forms": [{"form": "[Fe(CN)₅]³⁻", "spin": "singlet", "shape": "square pyramidal", "donors": {"C of CN": 5}, "free_energy_above_it_with_no_outer_waters_kJ_per_mol": {"ωB97M-V": 30.0, "PBE0-D3(BJ)": 18.5, "r²SCAN-D4": 29.6, "LC-ωPBE-D3(BJ)": 21.7}}, {"form": "[Fe(CN)₅]³⁻", "spin": "quintet", "shape": "trigonal bipyramidal", "donors": {"C of CN": 5}, "free_energy_above_it_with_no_outer_waters_kJ_per_mol": {"ωB97M-V": 44.2, "PBE0-D3(BJ)": 41.1, "r²SCAN-D4": 138.8, "LC-ωPBE-D3(BJ)": 71.2}}], "B3LYP-D4_harmonic_wavenumbers_cm⁻¹": "66 82 87 89 96 102 105 108 148 151 269 332 336 342 363 364 374 375 393 461 484 486 497 503 540 556 559 589 1589 2138 2147 2148 2155 2182 3760 3834", "B3LYP-D4_atoms_Å": "Fe 0.000 0.000 0.000; C 0.262 -1.934 0.020; N 0.412 -3.101 0.037; C 1.271 0.203 -1.397; N 2.058 0.327 -2.265; C 1.390 0.203 1.356; N 2.222 0.324 2.179; C -0.327 1.923 0.049; N -0.535 3.080 0.091; C -1.454 -0.211 -1.284; N -2.344 -0.338 -2.043; O -1.443 -0.245 1.609; H -2.270 -0.590 1.238; H -1.680 0.631 1.951", "its_clusters_with_outer_waters": [{"hydrogen_bonds_given_to_the_outer_waters": 2, "hydrogen_bonds_taken_from_them": 12, "ωB97M-V_charge_on_them_e": -0.53, "B3LYP-D4_bonds_to_the_centre_Å": {"C of CN": [1.897, 1.927, 1.936, 1.938, 1.941], "H₂O": [2.159]}, "ωB97M-V_chemical_potential_less_that_with_no_outer_waters_kJ_per_mol": -50.6}], "the_first_cluster's_B3LYP-D4_atoms_Å": "Fe 0.000 0.000 0.000; C 0.244 -1.916 0.141; N 0.395 -3.076 0.255; C 1.470 0.131 -1.192; N 2.382 0.211 -1.929; C 1.164 0.253 1.515; N 1.857 0.405 2.454; C -0.295 1.916 -0.084; N -0.500 3.073 -0.083; C -1.221 -0.258 -1.483; N -2.002 -0.420 -2.346; O -1.650 -0.158 1.384; H -2.497 -0.338 0.911; H -1.787 0.713 1.837; O -1.908 2.261 2.624; H -1.190 2.167 3.301; H -1.495 2.757 1.894; O -3.958 -0.705 -0.050; H -4.583 0.036 -0.014; H -3.502 -0.604 -0.909; O 1.788 -1.765 4.412; H 1.905 -1.063 3.737; H 1.301 -2.482 3.935; O 3.788 1.367 4.289; H 3.123 1.031 3.644; H 3.256 1.716 5.019; O -1.037 5.792 0.077; H -1.684 5.887 0.791; H -0.856 4.819 0.029; O 0.183 -3.632 3.136; H -0.612 -3.068 3.305; H 0.332 -3.528 2.174; O 0.145 1.854 4.403; H 0.783 1.503 3.750; H -0.085 1.057 4.935; O -0.349 -0.594 5.609; H 0.478 -1.051 5.298; H -0.416 -0.770 6.559; O -1.873 -1.850 3.601; H -1.451 -1.368 4.345; H -1.772 -1.256 2.821; O 0.718 -5.851 0.141; H 0.601 -4.870 0.190; H 0.511 -6.163 1.034; O 4.534 0.352 -3.649; H 5.296 0.598 -3.106; H 3.772 0.308 -3.012; O -3.991 -0.821 -4.254; H -3.288 -0.682 -3.570; H -4.783 -1.052 -3.748"}], "run_times": ["a search by a learned potential (OrbMol-v2, with a cheap continuum), with single points by B3LYP-D4 in C-PCM water in PySCF, 5 runs (14 to 17 atoms): 215 to 431 s each on 16 vCPUs (AMD EPYC).", "relaxation of the likeliest forms by B3LYP-D4 in C-PCM water, in PySCF, 18 runs (11 to 14 atoms): 133 to 2,173 s each on 8 vCPUs (AMD EPYC, Intel Xeon).", "a search by a learned potential (OrbMol-v2, with a cheap continuum), with single points and forces by B3LYP-D4 in C-PCM water in PySCF, 8 runs (14 to 17 atoms): 279 to 762 s each on 16 vCPUs (AMD EPYC, Intel Xeon).", "a search by a learned potential (OrbMol-v2, with a cheap continuum and a closed-shell stand-in for the centre), with single points by B3LYP-D4 in C-PCM water in PySCF, 4 runs (14 to 17 atoms): 153 to 417 s each on 16 vCPUs (AMD EPYC).", "a search by a learned potential (OrbMol-v2, with a cheap continuum and a closed-shell stand-in for the centre), with single points and forces by B3LYP-D4 in C-PCM water in PySCF, 8 runs (14 to 17 atoms): 276 to 1,060 s each on 16 vCPUs (AMD EPYC, Intel Xeon).", "a search by a learned potential (OrbMol-v2, with a cheap continuum), with single points by B3LYP-D4 in C-PCM water in PySCF (3 atoms): 18 s on 8 vCPUs (AMD EPYC).", "relaxation of the likeliest forms by B3LYP-D4 in C-PCM water, in PySCF (3 atoms): 17 s on 4 vCPUs (AMD EPYC).", "vibrations by B3LYP-D4 in C-PCM water, in PySCF, 2 runs (2 to 3 atoms): 5 to 7 s each on 4 vCPUs (AMD EPYC).", "def2-TZVPD single points in PySCF, in four functionals in SMD water, and in ωB97M-V also in C-PCM and a vacuum, 25 runs (2 to 14 atoms): 5 to 1,497 s each on 4 vCPUs (AMD EPYC, Intel Xeon).", "vibrations by B3LYP-D4 in C-PCM water, in PySCF, 6 runs (11 to 14 atoms): 130 to 336 s each on 16 vCPUs (AMD EPYC, Intel Xeon).", "a search of outer waters by a learned potential (OrbMol-v2, with a cheap continuum), 3 runs (50 atoms): 713 to 963 s each on 32 vCPUs (AMD EPYC).", "relaxation with outer waters by B3LYP-D4 in C-PCM water, in PySCF, 6 runs (50 atoms): 1,179 to 4,125 s each on 16 vCPUs (AMD EPYC, Intel Xeon).", "a search of outer waters by a learned potential (OrbMol-v2, with a cheap continuum), with a closed-shell stand-in for the centre, 3 runs (50 atoms): 754 to 1,084 s each on 32 vCPUs (AMD EPYC, Intel Xeon).", "def2-TZVPD single points in PySCF, in three functionals in SMD water, 3 runs (50 atoms): 997 to 1,321 s each on 32 vCPUs (AMD EPYC).", "vibrations with outer waters by B3LYP-D4 in C-PCM water, in PySCF, 5 runs (50 atoms): 1,829 to 3,249 s each on 32 vCPUs (AMD EPYC).", "relaxation by B3LYP-D4 in C-PCM water, in PySCF (2 atoms): 17 s on 4 vCPUs (AMD EPYC)."]}